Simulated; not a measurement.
{"series": "Crystals of Rh and Si", "what_changes": "the composition, and with it the structure", "about": "These values are gathered from the members' own records, and the series may have further members that aren't given here. A pair of members is compared in the methods that have both. The methods disagree on it if two put it in opposite orders, each by more than any stated margin, and it's otherwise too close to tell if one is within that margin. Signs are counted likewise. A percentage is null where the mean size is within the margin. Agreement between methods doesn't show that they're right.", "quantities": [{"quantity": "the static energy of formation from the elements, in eV an atom", "methods_and_checks": ["Plane-wave PAW DFT, with no Hubbard U or spin–orbit coupling. rev-vdW-DF2 made the structures, and the other functionals are single points on those. Each energy had a search for lower electronic states, and is extrapolated to no smearing. optB88-vdW is close kin to rev-vdW-DF2, so their agreement shows little, and RPBE has no dispersion, which leaves layered and molecular crystals strained or unbound. Against 26 measured enthalpies of formation of silicides and aluminides, the mean absolute error was 0.032 eV an atom (5.9% of the mean size) in rev-vdW-DF2, 0.046 (8.6%) in r²SCAN+rVV10, 0.049 (9.1%) in optB88-vdW and 0.026 (4.8%) in RPBE. In rev-vdW-DF2, 226 differences between them of over 0.1 eV an atom (0.29 on average) were 15% off, and 100% had the right sign. So rev-vdW-DF2 met our pass mark (0.07 eV an atom and 15%, with differences under 50% off and 85% right in sign). Other solids weren't checked."], "members": [{"member": "Rh2Si in Pnma (62)", "rev-vdW-DF2": -0.69, "r²SCAN+rVV10": -0.752, "optB88-vdW": -0.635, "RPBE": -0.705}, {"member": "Rh5Si3 in Pbam (55)", "rev-vdW-DF2": -0.717, "r²SCAN+rVV10": -0.778, "optB88-vdW": -0.657, "RPBE": -0.733}, {"member": "RhSi in Pnma (62)", "rev-vdW-DF2": -0.78, "r²SCAN+rVV10": -0.848, "optB88-vdW": -0.715, "RPBE": -0.793}, {"member": "Rh3Si4 in Pnma (62)", "rev-vdW-DF2": -0.672, "r²SCAN+rVV10": -0.739, "optB88-vdW": -0.606, "RPBE": -0.688}], "agreement": {"margin": 0.01, "all methods": {"on_each_member's_sign": {"agree": 4, "disagree": 0}, "on_each_pair's_order": {"agree": 6, "disagree": 0}}, "r²SCAN+rVV10 against rev-vdW-DF2": {"on_each_member's_sign": {"agree": 4, "disagree": 0}, "on_each_pair's_order": {"agree": 6, "disagree": 0}, "mean_difference": -0.0645, "mean_absolute_difference_as_percent_of_the_mean_size": 9.0, "mean_absolute_difference_in_changes_between_members_as_percent_of_their_mean_size": 7.4}, "optB88-vdW against rev-vdW-DF2": {"on_each_member's_sign": {"agree": 4, "disagree": 0}, "on_each_pair's_order": {"agree": 6, "disagree": 0}, "mean_difference": 0.0615, "mean_absolute_difference_as_percent_of_the_mean_size": 8.6, "mean_absolute_difference_in_changes_between_members_as_percent_of_their_mean_size": 10.8}, "RPBE against rev-vdW-DF2": {"on_each_member's_sign": {"agree": 4, "disagree": 0}, "on_each_pair's_order": {"agree": 6, "disagree": 0}, "mean_difference": -0.015, "mean_absolute_difference_as_percent_of_the_mean_size": 2.1, "mean_absolute_difference_in_changes_between_members_as_percent_of_their_mean_size": 2.8}}}]}